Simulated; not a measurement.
{"series": "Core levels after adsorption of the secondary amines on bare α-Al₂O₃(0001)", "what_changes": "the alkyl groups", "about": "These values are gathered from the members' own records, and the series may have further members that aren't given here. A pair of members is compared in the methods that have both. The methods disagree on it if two put it in opposite orders, each by more than any stated margin, and it's otherwise too close to tell if one is within that margin. Signs are counted likewise. A percentage is null where the mean size is within the margin. Agreement between methods doesn't show that they're right.", "quantities": [{"quantity": "N 1s binding energy from the clean face's vacuum level, in eV", "methods_and_checks": ["Plane-wave PAW DFT in VASP 6.6.1, as the difference of total energies with and without a core hole, corrected on a surface for the hole's periodic images. Each functional takes the same structure, which r²SCAN+rVV10 in our DFT code relaxed, mostly from a learned potential's proposal. Each element's binding energies are tied to one measured line, so the functionals' agreement on their size shows little, and it's their changes between members that test them. The runs have a frozen core, and on our test molecules r²SCAN's 2p shifts of Al, Si, P and S were on average 6 to 7% larger than all-electron PySCF's, by up to 0.6 eV, and some metals' were off by as large a share or more. A small shift whose initial- and final-state parts nearly cancel can be off by a larger one. A member with unlike atoms of an element gives the sort that its note names. Unless the quantity names an element, that atom can be of another element from one member to the next, as the one that binds comes first. Outside metals each face has its own zero, its vacuum level, so a change of binding energy between faces includes that of their potentials, and spectra wouldn't show it as it stands. Members can differ in their site and coverage, and their own records have the known errors."], "members": [{"member": "HNMe2", "note": "1s of N in HNMe2, bonded to H and 2 C, and to Al of the surface", "r²SCAN": 406.33, "HSE06": 406.39, "PBEsol": 406.41}, {"member": "HNEtMe", "note": "1s of N in HNEtMe, bonded to H and 2 C, and to Al of the surface", "r²SCAN": 406.07, "HSE06": 406.13, "PBEsol": 406.14}, {"member": "HNEt2", "note": "1s of N in HNEt2, bonded to H and 2 C, and to Al of the surface", "r²SCAN": 405.82, "HSE06": 405.89, "PBEsol": 405.89}], "agreement": {"margin": 0.1, "all methods": {"on_each_member's_sign": {"agree": 3, "disagree": 0}, "on_each_pair's_order": {"agree": 3, "disagree": 0}}, "HSE06 against r²SCAN": {"on_each_member's_sign": {"agree": 3, "disagree": 0}, "on_each_pair's_order": {"agree": 3, "disagree": 0}, "mean_difference": 0.0633, "mean_absolute_difference_as_percent_of_the_mean_size": 0.0, "mean_absolute_difference_in_changes_between_members_as_percent_of_their_mean_size": 2.0}, "PBEsol against r²SCAN": {"on_each_member's_sign": {"agree": 3, "disagree": 0}, "on_each_pair's_order": {"agree": 3, "disagree": 0}, "mean_difference": 0.0733, "mean_absolute_difference_as_percent_of_the_mean_size": 0.0, "mean_absolute_difference_in_changes_between_members_as_percent_of_their_mean_size": 2.0}}}, {"quantity": "shift of the named atom's line from the free molecule's, in eV", "methods_and_checks": ["Plane-wave PAW DFT in VASP 6.6.1, as the difference of total energies with and without a core hole, corrected on a surface for the hole's periodic images. Each functional takes the same structure, which r²SCAN+rVV10 in our DFT code relaxed, mostly from a learned potential's proposal. Each element's binding energies are tied to one measured line, so the functionals' agreement on their size shows little, and it's their changes between members that test them. The runs have a frozen core, and on our test molecules r²SCAN's 2p shifts of Al, Si, P and S were on average 6 to 7% larger than all-electron PySCF's, by up to 0.6 eV, and some metals' were off by as large a share or more. A small shift whose initial- and final-state parts nearly cancel can be off by a larger one. A member with unlike atoms of an element gives the sort that its note names. Unless the quantity names an element, that atom can be of another element from one member to the next, as the one that binds comes first. Outside metals each face has its own zero, its vacuum level, so a change of binding energy between faces includes that of their potentials, and spectra wouldn't show it as it stands. Members can differ in their site and coverage, and their own records have the known errors."], "members": [{"member": "HNMe2", "note": "1s of N in HNMe2, bonded to H and 2 C, and to Al of the surface; counted from free HNMe2's N bonded to H and 2 C", "r²SCAN": 1.47, "HSE06": 1.51, "PBEsol": 1.44}, {"member": "HNEtMe", "note": "1s of N in HNEtMe, bonded to H and 2 C, and to Al of the surface; counted from free HNEtMe's N bonded to H and 2 C", "r²SCAN": 1.43, "HSE06": 1.48, "PBEsol": 1.4}, {"member": "HNEt2", "note": "1s of N in HNEt2, bonded to H and 2 C, and to Al of the surface; counted from free HNEt2's N bonded to H and 2 C", "r²SCAN": 1.38, "HSE06": 1.42, "PBEsol": 1.35}], "agreement": {"margin": 0.1, "all methods": {"on_each_member's_sign": {"agree": 3, "disagree": 0}, "on_each_pair's_order": {"agree": 0, "disagree": 0, "too_close_to_tell": 3}}, "HSE06 against r²SCAN": {"on_each_member's_sign": {"agree": 3, "disagree": 0}, "on_each_pair's_order": {"agree": 0, "disagree": 0, "too_close_to_tell": 3}, "mean_difference": 0.0433, "mean_absolute_difference_as_percent_of_the_mean_size": 3.0, "mean_absolute_difference_in_changes_between_members_as_percent_of_their_mean_size": null}, "PBEsol against r²SCAN": {"on_each_member's_sign": {"agree": 3, "disagree": 0}, "on_each_pair's_order": {"agree": 0, "disagree": 0, "too_close_to_tell": 3}, "mean_difference": -0.03, "mean_absolute_difference_as_percent_of_the_mean_size": 2.1, "mean_absolute_difference_in_changes_between_members_as_percent_of_their_mean_size": null}}}, {"quantity": "C 1s binding energy from the clean face's vacuum level, in eV", "methods_and_checks": ["Plane-wave PAW DFT in VASP 6.6.1, as the difference of total energies with and without a core hole, corrected on a surface for the hole's periodic images. Each functional takes the same structure, which r²SCAN+rVV10 in our DFT code relaxed, mostly from a learned potential's proposal. Each element's binding energies are tied to one measured line, so the functionals' agreement on their size shows little, and it's their changes between members that test them. The runs have a frozen core, and on our test molecules r²SCAN's 2p shifts of Al, Si, P and S were on average 6 to 7% larger than all-electron PySCF's, by up to 0.6 eV, and some metals' were off by as large a share or more. A small shift whose initial- and final-state parts nearly cancel can be off by a larger one. A member with unlike atoms of an element gives the sort that its note names. Unless the quantity names an element, that atom can be of another element from one member to the next, as the one that binds comes first. Outside metals each face has its own zero, its vacuum level, so a change of binding energy between faces includes that of their potentials, and spectra wouldn't show it as it stands. Members can differ in their site and coverage, and their own records have the known errors."], "members": [{"member": "HNMe2", "note": "1s of C in HNMe2, bonded to 3 H and N", "r²SCAN": 291.72, "HSE06": 291.75, "PBEsol": 291.67}, {"member": "HNEtMe", "note": "1s of C in HNEtMe, bonded to 3 H and N", "r²SCAN": 291.52, "HSE06": 291.54, "PBEsol": 291.47}, {"member": "HNEt2", "note": "1s of C in HNEt2, bonded to 2 H, N and C", "r²SCAN": 291.54, "HSE06": 291.59, "PBEsol": 291.54}], "agreement": {"margin": 0.1, "all methods": {"on_each_member's_sign": {"agree": 3, "disagree": 0}, "on_each_pair's_order": {"agree": 2, "disagree": 0, "too_close_to_tell": 1}}, "HSE06 against r²SCAN": {"on_each_member's_sign": {"agree": 3, "disagree": 0}, "on_each_pair's_order": {"agree": 2, "disagree": 0, "too_close_to_tell": 1}, "mean_difference": 0.0333, "mean_absolute_difference_as_percent_of_the_mean_size": 0.0, "mean_absolute_difference_in_changes_between_members_as_percent_of_their_mean_size": 15.0}, "PBEsol against r²SCAN": {"on_each_member's_sign": {"agree": 3, "disagree": 0}, "on_each_pair's_order": {"agree": 2, "disagree": 0, "too_close_to_tell": 1}, "mean_difference": -0.0333, "mean_absolute_difference_as_percent_of_the_mean_size": 0.0, "mean_absolute_difference_in_changes_between_members_as_percent_of_their_mean_size": 25.0}}}, {"quantity": "shift from the substrate's own line, of a surface atom that the species has changed, in eV", "methods_and_checks": ["Plane-wave PAW DFT in VASP 6.6.1, as the difference of total energies with and without a core hole, corrected on a surface for the hole's periodic images. Each functional takes the same structure, which r²SCAN+rVV10 in our DFT code relaxed, mostly from a learned potential's proposal. Each element's binding energies are tied to one measured line, so the functionals' agreement on their size shows little, and it's their changes between members that test them. The runs have a frozen core, and on our test molecules r²SCAN's 2p shifts of Al, Si, P and S were on average 6 to 7% larger than all-electron PySCF's, by up to 0.6 eV, and some metals' were off by as large a share or more. A small shift whose initial- and final-state parts nearly cancel can be off by a larger one. A member with unlike atoms of an element gives the sort that its note names. Unless the quantity names an element, that atom can be of another element from one member to the next, as the one that binds comes first. Outside metals each face has its own zero, its vacuum level, so a change of binding energy between faces includes that of their potentials, and spectra wouldn't show it as it stands. Members can differ in their site and coverage, and their own records have the known errors."], "members": [{"member": "HNMe2", "note": "2p3/2 of surface Al bonded to 3 O, and to N of the species", "r²SCAN": -0.51, "HSE06": -0.45, "PBEsol": -0.38}, {"member": "HNEtMe", "note": "2p3/2 of surface Al bonded to 3 O, and to N of the species", "r²SCAN": -0.49, "HSE06": -0.43, "PBEsol": -0.36}, {"member": "HNEt2", "note": "2p3/2 of surface Al bonded to 3 O, and to N of the species", "r²SCAN": -0.51, "HSE06": -0.45, "PBEsol": -0.38}], "agreement": {"margin": 0.1, "all methods": {"on_each_member's_sign": {"agree": 3, "disagree": 0}, "on_each_pair's_order": {"agree": 0, "disagree": 0, "too_close_to_tell": 3}}, "HSE06 against r²SCAN": {"on_each_member's_sign": {"agree": 3, "disagree": 0}, "on_each_pair's_order": {"agree": 0, "disagree": 0, "too_close_to_tell": 3}, "mean_difference": 0.06, "mean_absolute_difference_as_percent_of_the_mean_size": 11.9, "mean_absolute_difference_in_changes_between_members_as_percent_of_their_mean_size": null}, "PBEsol against r²SCAN": {"on_each_member's_sign": {"agree": 3, "disagree": 0}, "on_each_pair's_order": {"agree": 0, "disagree": 0, "too_close_to_tell": 3}, "mean_difference": 0.13, "mean_absolute_difference_as_percent_of_the_mean_size": 25.8, "mean_absolute_difference_in_changes_between_members_as_percent_of_their_mean_size": null}}}]}